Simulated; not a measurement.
{"formula": "Hf2NiP2", "space_group": "P6_3/mmc", "property": "orbital make-up of the electronic states", "method": {"name": "r²SCAN, with Löwdin's projections of the states", "program": "our DFT code", "known_error": "In our tests on 61 crystals, our DFT code and VASP agreed within 0.05 eV on a centre and 1 point on a share nine times in ten, but another choice of orbitals often changes a share by 10 to 60% of itself, and typically moves a centre by 0.1 eV, or by 0.3 for an early metal's d and 0.7 for a metal's p."}, "notes": ["Our DFT code projects the states on free atoms' orbitals, made orthogonal by Löwdin's method, and our own script averages over energy, so counts and shares are approximate.", "A shell's centre is the mean energy of the middle 80% of its filled states, over all its element's atoms, and its marks are the means around their 10% and 90% points. Its count includes its share of the bonds, so a formally empty shell has one too.", "Energies are from the Fermi level, and states are counted down to −12 eV, or −17 for Hf 5d and P 3p. A shell may have gaps between its marks, so its centre is a mean and needn't be a level. Weight in a distant band can pull a mark far out, and the centre too.", "Densities of states are of both spins, and are converged to about 5%, except beside narrow peaks and in dips. Those at the Fermi level are averaged over about 0.1 eV, so beside a steep edge they take in its tail.", "The rest of the states lies in shells that aren't named, such as most elements' outer s, or in no orbital, as between the atoms. Most metals' empty p shells aren't projected on, so their neighbours' counts and shares take in part of that weight.", "These states are calculated without spin–orbit coupling, which would split Hf 5d."], "structure": {"cell": {"a": 3.728, "c": 12.908}, "sites": [["Hf", "4f", "1/3", "2/3", 0.61], ["Ni", "2b", 0, 0, 0.25], ["P", "2a", 0, 0, 0], ["P", "2c", "1/3", "2/3", 0.25]], "relaxed_in": "r²SCAN", "starting_structure": "a calculated one from the Alexandria database"}, "values": {"filled_shells": {"Hf 5d": {"electrons_per_atom": 3.2, "centre_eV": -3.71, "lower_mark_eV": null, "upper_mark_eV": -0.9}, "Ni 3d": {"electrons_per_atom": 8.8, "centre_eV": -2.91, "lower_mark_eV": -5.2, "upper_mark_eV": -1.6}, "P 3p": {"electrons_per_atom": 3.8, "centre_eV": -5.01, "lower_mark_eV": -7.1, "upper_mark_eV": -2.4}}, "states_at_the_fermi_level_per_eV_per_atom": 0.14, "mean_states_per_eV_per_atom_in_ranges_from_the_fermi_level": {"−1.5 to 0 eV": 0.32, "−0.3 to 0 eV": 0.13, "0 to 0.3 eV": 0.17, "0 to 1.5 eV": 0.4}, "shares_at_the_fermi_level_percent": {"Hf 5d": 72, "Ni 3d": 11, "P 3p": 8, "the rest": 9}, "states_at_the_fermi_level_per_eV_per_atom_of_its_element": {"Hf 5d": 0.26, "Ni 3d": 0.075, "P 3p": 0.029}}, "ground_state": {"method": "r²SCAN", "program": "our DFT code", "energy_above_hull_meV_per_atom": 0, "magnetic_order": "none"}, "notes_on_the_results": {"notes": ["Part of Hf 5d lies far down, among the s bands, which pull its lower mark down to −9.4 eV, so that isn't given as a value.", "Within 1.5 eV of the Fermi level the density of states, per eV and atom and averaged over about 0.1 eV, is highest (0.68) at the lower end of that range. Within 1.5 eV of the Fermi level it is lowest (0.13) at −0.30 eV."]}, "run_times": {"this_property": ["Our DFT code, r²SCAN single point with density of states (10 atoms, 363 k-points, 2,000-point k-mesh for the density of states): 17 s on 16 vCPUs (AMD EPYC)."]}}